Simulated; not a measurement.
{"material": "InMo6Se8", "space_group": "R-3 (148)", "method": "Plane-wave PAW DFT in our DFT code, on a perfect, fully ordered crystal, which may really be disordered, or stable only at another pressure or temperature. The main method, r²SCAN, relaxed it at 0 K within its space group, and searched its primitive cell for a lower electronic or magnetic state. Its Fermi surface is in r²SCAN, PBEsol, LAK (the meta-GGA of Lebeda, Aschebrock and Kümmel), HSE06 and r²SCAN with spin–orbit coupling, all from that structure and any moments, with no further search. Spin–orbit coupling is left out unless it's named. The interpolated bands were cut into sheets at a row of energies, for a thermal mean at 295 K, and Chambers's formula was summed over the electrons' semiclassical orbits on them, without magnetic breakdown. Except in any section on phonons, the scattering isn't calculated. Every state is assumed to have either the same mean free path λ or the same relaxation time, whose size then cancels from the weak-field Hall coefficient.", "definitions": "The Hall tensor R is that of E = (R B) × J, and is negative for electrons. Its mean is a third of its trace. The Hall density is 1/|eR|, from that mean, and counts the carriers only for a single round pocket. ρλ is the resistivity times an equal path, and its mean is that of the mean conductivity. The Hall mobility is the size of the mean R over the mean resistivity, so in an anisotropic metal it mixes directions. It's left out where the anisotropy is extreme, or puts it above the mobility for every choice of axes. The ballistic conductance is per area of the named plane. x lies along a, y in the plane of a and b, and z at right angles to both.", "tests": "Our tests, as shares of a Hall tensor's largest component (or of 0.5e-10 m³/C, if that is more), for assumed scattering: in the main method, finer meshes and sheets moved about 4,000 metals' tensors at 0 K by a median 0.3%, about one in 100 by over 10%, and the worst by 56%. Our own sum over the triangles stands in for the orbits where the usual sheets failed, where ρλ differs over tenfold between directions, or where the tensors at 0 and 295 K lie very far apart. In PBEsol, VASP with BoltzTraP2 repeated 131 cells of up to 8 atoms within a median 2.5% for equal paths and 5% for equal times, though a tenth were over about 20% off, and the worst 73%. The finer settings moved the mean transverse magnetoresistance at 100 T nm by a median 0.3% of itself and up to 20%, where it's over 0.001%. HSE06's k-mesh is twice as coarse as the others', and neither it nor the phonons' meshes were tested.", "lab_check": "Our Hall coefficients missed their lab check, which was fixed beforehand for equal paths. In 15 nonmagnetic compounds at room temperature, two of them silicides and none an aluminide, the main method's differed from the measured ones by a median 59%, with one sign wrong, and 5 of 14 elements' signs were wrong too. For equal times the compounds' differed by 57%, with no sign wrong. With the phonons' own scattering they differed by 39%, with no sign wrong, in the 14 that gave a value. Most of the measurements are of films or were read off figures, and three doubtful ones were left out. Other studies of three of our worst misses, which we looked for only afterwards, differ from those used by up to tenfold and lie nearer to ours, so these figures may overstate our errors up to twofold.", "series": ["Crystals in R-3 with 6 Mo, 2+6 Se and 1 X in the primitive cell: Hall coefficients"], "doubts": ["Some of these results are doubtful; see the notes after them."], "with_the_phonons'_scattering": "Its phonons weren't calculated, so its stability is unchecked too.", "Hall_coefficient_at_295_K_for_assumed_scattering_1e-10_m3_C": {"r²SCAN": {"equal_mean_free_paths": {"field along a": 1.65, "field along c": -5.75, "mean": -0.817}, "equal_relaxation_times": {"field along a": -11.1, "field along c": -8.86, "mean": -10.3}}, "PBEsol": {"equal_mean_free_paths": {"field along a": -1.16, "field along c": -7.21, "mean": -3.18}, "equal_relaxation_times": {"field along a": -12.6, "field along c": -11.1, "mean": -12.1}}, "LAK": {"equal_mean_free_paths": {"field along a": 3.42, "field along c": -3.91, "mean": 0.979}, "equal_relaxation_times": {"field along a": -10.3, "field along c": -6.85, "mean": -9.14}}, "HSE06": {"equal_mean_free_paths": {"field along a": 6.81, "field along c": -3.17, "mean": 3.48}, "equal_relaxation_times": {"field along a": 0.952, "field along c": -1.54, "mean": 0.121}}, "r²SCAN with spin–orbit coupling": {"equal_mean_free_paths": {"field along a": 1.82, "field along c": -6.34, "mean": -0.901}, "equal_relaxation_times": {"field along a": -7.22, "field along c": -7.47, "mean": -7.3}}}, "its_mean_for_equal_paths": {"sign": "The methods disagree on its sign.", "range_across_methods_1e-10_m3_C": 6.66, "as_percent_of_their_mean_size": 360.0, "equal_times_give_the_opposite_sign_in": ["LAK"]}, "from_that_mean": {"r²SCAN": {"sign": "as of electrons", "Hall_density_1e22_per_cm3": 7.64, "Hall_density_per_atom": 1.66, "Hall_mobility_for_each_nm_of_path_cm2_V_s": 0.193}, "PBEsol": {"sign": "as of electrons", "Hall_density_1e22_per_cm3": 1.96, "Hall_density_per_atom": 0.426, "Hall_mobility_for_each_nm_of_path_cm2_V_s": 0.75}, "HSE06": {"sign": "as of holes", "Hall_density_1e22_per_cm3": 1.79, "Hall_density_per_atom": 0.389, "Hall_mobility_for_each_nm_of_path_cm2_V_s": 0.799}, "r²SCAN with spin–orbit coupling": {"sign": "as of electrons", "Hall_density_1e22_per_cm3": 6.93, "Hall_density_per_atom": 1.5, "Hall_mobility_for_each_nm_of_path_cm2_V_s": 0.198}}, "by_band_in_r²SCAN_for_equal_paths": {"about": "The bands near the Fermi level, upwards in energy, but for those with next to no part. Two that a screw axis sticks together on a face of the zone count as one.", "bands": [{"percent_of_the_conductivity": 2.8, "part_of_the_mean_Hall_coefficient_1e-10_m3_C": 2.87}, {"percent_of_the_conductivity": 91.4, "part_of_the_mean_Hall_coefficient_1e-10_m3_C": 0.348}, {"percent_of_the_conductivity": 5.8, "part_of_the_mean_Hall_coefficient_1e-10_m3_C": -4.03}]}, "magnetoresistance": {"about": "The rise of the resistivity in a field, in % and to no finer than 0.001, for equal paths. It depends only on the field times the path. A mean is over fields and currents along x, y and z. These values have no lab check.", "transverse_mean": {"r²SCAN": {"100 T nm": 2.2, "1000 T nm": 58.0}, "PBEsol": {"100 T nm": 2.2, "1000 T nm": 59.0}, "LAK": {"100 T nm": 2.2, "1000 T nm": 59.0}, "HSE06": {"100 T nm": 1.7, "1000 T nm": 46.0}, "r²SCAN with spin–orbit coupling": {"100 T nm": 1.5, "1000 T nm": 51.0}}, "longitudinal_mean": {"r²SCAN": {"100 T nm": 1.4, "1000 T nm": 37.0}, "PBEsol": {"100 T nm": 1.4, "1000 T nm": 36.0}, "LAK": {"100 T nm": 1.4, "1000 T nm": 37.0}, "HSE06": {"100 T nm": 1.1, "1000 T nm": 26.0}, "r²SCAN with spin–orbit coupling": {"100 T nm": 1.2, "1000 T nm": 40.0}}, "in_r²SCAN_at_100_T_nm": {"field along x": {"current along x": 1.5, "current along y": 2.4, "current along z": 2.4}, "field along y": {"current along x": 2.4, "current along y": 1.5, "current along z": 2.4}, "field along z": {"current along x": 1.9, "current along y": 1.9, "current along z": 1.3}}}, "Fermi_surface": {"r²SCAN": {"rho_lambda_1e-16_ohm_m2": {"along a": 44.2, "along c": 39.3, "mean": 42.4}, "mean_speed_1e5_m_s": 1.74, "ballistic_conductance_1e15_S_m2": {"(0001)": 0.184, "(10-10)": 0.172, "(11-20)": 0.173, "(10-11)": 0.176}}, "PBEsol": {"rho_lambda_1e-16_ohm_m2": {"along a": 42.9, "along c": 41.4, "mean": 42.4}, "mean_speed_1e5_m_s": 1.67, "ballistic_conductance_1e15_S_m2": {"(0001)": 0.179, "(10-10)": 0.175, "(11-20)": 0.176, "(10-11)": 0.178}}, "LAK": {"rho_lambda_1e-16_ohm_m2": {"along a": 44.2, "along c": 39.9, "mean": 42.7}, "mean_speed_1e5_m_s": 1.77, "ballistic_conductance_1e15_S_m2": {"(0001)": 0.182, "(10-10)": 0.172, "(11-20)": 0.172, "(10-11)": 0.174}}, "HSE06": {"rho_lambda_1e-16_ohm_m2": {"along a": 45.6, "along c": 40.0, "mean": 43.6}, "mean_speed_1e5_m_s": 2.17, "ballistic_conductance_1e15_S_m2": {"(0001)": 0.18, "(10-10)": 0.167, "(11-20)": 0.168, "(10-11)": 0.173}}, "r²SCAN with spin–orbit coupling": {"rho_lambda_1e-16_ohm_m2": {"along a": 47.0, "along c": 42.5, "mean": 45.4}, "mean_speed_1e5_m_s": 1.57, "ballistic_conductance_1e15_S_m2": {"(0001)": 0.171, "(10-10)": 0.16, "(11-20)": 0.162, "(10-11)": 0.164}}}, "at_0_K": {"Hall_coefficient_1e-10_m3_C": {"r²SCAN": {"equal_mean_free_paths": {"field along a": 0.428, "field along c": -1.11, "mean": -0.084}, "equal_relaxation_times": {"field along a": -15.0, "field along c": -8.95, "mean": -13.0}}, "PBEsol": {"equal_mean_free_paths": {"field along a": -2.39, "field along c": -3.87, "mean": -2.89}, "equal_relaxation_times": {"field along a": -17.1, "field along c": -12.3, "mean": -15.5}}, "LAK": {"equal_mean_free_paths": {"field along a": 0.842, "field along c": -0.955, "mean": 0.243}, "equal_relaxation_times": {"field along a": -15.3, "field along c": -7.59, "mean": -12.8}}, "HSE06": {"equal_mean_free_paths": {"field along a": 8.59, "field along c": 7.31, "mean": 8.17}, "equal_relaxation_times": {"field along a": 4.01, "field along c": 2.64, "mean": 3.55}}, "r²SCAN with spin–orbit coupling": {"equal_mean_free_paths": {"field along a": 2.17, "field along c": -1.84, "mean": 0.831}, "equal_relaxation_times": {"field along a": -6.98, "field along c": -6.45, "mean": -6.81}}}, "largest_change_of_a_component_with_finer_meshes_and_sheets_in_r²SCAN": {"equal_mean_free_paths": {"1e-10_m3_C": 0.003, "percent_of_the_largest_component": 0.2}, "equal_relaxation_times": {"1e-10_m3_C": 0.043, "percent_of_the_largest_component": 0.3}}}, "copper_calculated_likewise": {"Hall_coefficient_at_295_K_1e-10_m3_C": {"with_the_phonons'_scattering": {"r²SCAN": -0.399, "PBEsol": -0.389, "RPBE": -0.477}, "equal_mean_free_paths": {"r²SCAN": -0.357, "PBEsol": -0.358, "LAK": -0.35, "HSE06": -0.375}, "equal_relaxation_times": {"r²SCAN": -0.452, "PBEsol": -0.453, "LAK": -0.444, "HSE06": -0.472}}, "transverse_magnetoresistance_at_100_T_nm_percent": {"r²SCAN": 0.027, "PBEsol": 0.027, "LAK": 0.027, "HSE06": 0.028}}, "structure_in_r²SCAN": {"conventional_cell": {"lengths_A": [9.6634, 9.6634, 12.0663], "angles_deg": [90.0, 90.0, 120.0]}, "primitive_vectors_A": [[4.8317, 2.7896, 4.0221], [-4.8317, 2.7896, 4.0221], [0.0, -5.5792, 4.0221]], "fractional_sites": [["In", 0.0, 0.0, 0.0], ["Mo", 0.4204, 0.5607, 0.2431], ["Mo", 0.2431, 0.4204, 0.5607], ["Mo", 0.5607, 0.2431, 0.4204], ["Mo", 0.5796, 0.4393, 0.7569], ["Mo", 0.7569, 0.5796, 0.4393], ["Mo", 0.4393, 0.7569, 0.5796], ["Se", 0.2433, 0.2433, 0.2433], ["Se", 0.7567, 0.7567, 0.7567], ["Se", 0.2587, 0.6137, 0.8799], ["Se", 0.8799, 0.2587, 0.6137], ["Se", 0.6137, 0.8799, 0.2587], ["Se", 0.7413, 0.3863, 0.1201], ["Se", 0.1201, 0.7413, 0.3863], ["Se", 0.3863, 0.1201, 0.7413]]}, "notes_on_the_results": {"doubts": ["For a field along at least one axis, the Hall coefficient's sign depends on the scattering.", "In r²SCAN its bands' parts of the mean Hall coefficient for equal paths nearly cancel, so unequal scattering could change even its sign."]}, "run_times": ["r²SCAN relaxation of the crystal, with a search for lower electronic states, in our DFT code (15 atoms): 140 s on 32 vCPUs (AMD EPYC).", "r²SCAN Fermi sheets at 295 K, with their orbits in a magnetic field, in our DFT code (15 atoms): 505 s on 16 vCPUs (Intel Xeon).", "r²SCAN Fermi sheets at 0 K, with their orbits in a magnetic field, in our DFT code, 2 runs (15 atoms): 77 to 89 s each on 16 vCPUs (Intel Xeon).", "PBEsol Fermi sheets at 295 K, with their orbits in a magnetic field, in our DFT code (15 atoms): 97 s on 16 vCPUs (AMD EPYC).", "PBEsol Fermi sheets at 0 K, with their orbits in a magnetic field, in our DFT code (15 atoms): 50 s on 16 vCPUs (Intel Xeon).", "LAK Fermi sheets at 295 K, with their orbits in a magnetic field, in our DFT code (15 atoms): 163 s on 16 vCPUs (AMD EPYC).", "LAK Fermi sheets at 0 K, with their orbits in a magnetic field, in our DFT code (15 atoms): 52 s on 16 vCPUs (AMD EPYC).", "HSE06 Fermi sheets at 295 K, with their orbits in a magnetic field, in our DFT code (15 atoms): 384 s on 16 vCPUs (Intel Xeon).", "HSE06 Fermi sheets at 0 K, with their orbits in a magnetic field, in our DFT code (15 atoms): 287 s on 16 vCPUs (Intel Xeon).", "r²SCAN with spin–orbit coupling Fermi sheets at 295 K, with their orbits in a magnetic field, in our DFT code (15 atoms): 237 s on 16 vCPUs (Intel Xeon).", "r²SCAN with spin–orbit coupling Fermi sheets at 0 K, with their orbits in a magnetic field, in our DFT code (15 atoms): 153 s on 16 vCPUs (AMD EPYC)."]}